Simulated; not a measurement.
{"formula": "BeZnSn2As4", "space_group": "I-4", "property": "Mössbauer parameters", "of": {"nucleus": "119Sn"}, "method": {"name": "r²SCAN", "program": "dft", "known_error": "In our tests its isomer shifts missed 27 measured ones by 0.12 mm/s on average, and its splittings were typically a quarter off, and too large for tin(II)."}, "notes": ["The parameters are for atoms at rest. The splitting has the sign of eQVzz, for the excited nucleus's tabulated quadrupole moment Q of −132 mb (Stone, IAEA, INDC(NDS)-0833, 2021). A site's number counts its element's sites in the structure's order.", "The isomer shift is against CaSnO₃ or SnO₂, from the density at the nucleus by a straight line that is fitted to measured shifts. How well it ranks similar crystals hasn't been tested.", "Spin–orbit coupling is left out, which can move the gradients at and beside Sn. In our tests it moved some heavy elements' by next to nothing, and Bi's in Bi₂Se₃ by over half.", "The remaining notes are on the crystal's structure and ground state.", "With spin–orbit coupling a gap in r²SCAN is usually too narrow, so it needn't be nearer the real one than the gap without."], "structure": {"cell": {"a": 5.73, "c": 11.554}, "sites": [["Be", "2a", 0, 0, 0], ["Zn", "2c", 0, 0.5, 0.25], ["Sn", "2b", 0, 0, 0.5], ["Sn", "2d", 0, 0.5, 0.75], ["As", "8g", 0.2119, 0.2363, 0.1197]], "relaxed_in": "r²SCAN", "starting_structure": "a calculated one from the Open Quantum Materials Database"}, "values": {"sites": {"Sn1": {"isomer_shift_mm_per_s": 1.82, "quadrupole_splitting_mm_per_s": -0.24, "Vzz_1e21_V_per_m2": 2.86, "asymmetry": 0, "Vzz_axis": "along c"}, "Sn2": {"isomer_shift_mm_per_s": 1.79, "quadrupole_splitting_mm_per_s": 0.09, "Vzz_1e21_V_per_m2": -1.06, "asymmetry": 0, "Vzz_axis": "along c"}}, "mean_isomer_shift_mm_per_s": 1.81}, "ground_state": {"method": "r²SCAN", "program": "dft", "energy_above_hull_meV_per_atom": 5, "magnetic_order": "none"}, "notes_on_the_results": {"notes": ["By Löwdin's projections, Sn1's valence shell holds 1.32 s and 2.21 p electrons, of which the p orbital along the axis of Vzz holds 0.73 electrons, and the two across it 0.74 each on average; Sn2's valence shell holds 1.31 s and 2.23 p electrons, of which the p orbital along the axis of Vzz holds 0.75 electrons, and the two across it 0.74 each on average. These counts move charge from anions to cations, so they compare only between sites with like neighbours, and to about 0.03 electron. So small an imbalance says little about the gradient. In a few test crystals an s electron was worth about +3.6 mm/s of shift, and a p electron −0.4.", "The remaining notes are on the crystal's structure and ground state.", "At its size, the gap in r²SCAN is typically 20 to 40% too narrow, by our tests, and can be under half the real one."]}, "run_times": {"this_property": ["r²SCAN single point with electric field gradients (8 atoms, 200 k-points): 14 s on 4 vCPUs (Intel Xeon).", "r²SCAN single point (8 atoms, 200 k-points): 20 s on 4 vCPUs (Intel Xeon).", "Together these used 2.3 vCPU-minutes."]}}